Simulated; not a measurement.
{"subject": "Segregation of Sn in place of Al to the Σ5 (310)[001] symmetric tilt boundary of IrAl (CsCl type)", "series": ["Guests in place of Al at the Σ5 (310)[001] symmetric tilt boundary of IrAl (CsCl type), in which the guest changes", "Sn in place of Al at the grain boundaries of IrAl (CsCl type), in which the boundary changes"], "method": "Plane-wave PAW r²SCAN, at a cutoff of 570 eV, with no spin–orbit coupling, zero-point energy or entropy. The periodic cell has 156 sites and one guest for every 0.85 nm² of the boundary, 9.0 Å from its images. Its size is fixed, and its second boundary, whose atoms are held, is 12.8 Å away. The learned potential PET-MAD proposed forms at the boundary from 33 starts. r²SCAN relaxed 4 of those forms, mostly the likeliest to be lowest. The perfect crystal, in a cell of 128 sites, was searched likewise. Throughout, the perfect crystal included, the guest replaces one Al atom. It may prefer another sort of site, which isn't compared here. A guest beside a vacancy wasn't tried, and a large one may lie lower there. Relaxations ran to 0.015 eV/Å, looser than the program's default, on 4 k-points with a Gaussian smearing of 0.25 eV. Each energy is a single point on 26 k-points, at a smearing of 0.15 eV, with a search for lower electronic states, extrapolated to no smearing. In those the program solves a few k-points and interpolates to the rest, which isn't its default, and the search's trials take a coarser mesh. The other cells' meshes are about as dense. The other methods are such single points on r²SCAN's lowest structures, scaled to their own volume of IrAl: PBEsol (330 eV, lengths × 0.9984) and RPBE (330 eV, lengths × 1.0128). Neighbours are an element's atoms up to 1.25 times as far as its nearest. A Bader charge is left out where the program warned that the basins are ill-defined. A segregation energy is a form's energy less that of the guest's lowest form in the perfect crystal, so a negative one means that the boundary binds it. Whether the guest would dissolve or precipitate isn't tested.", "known_errors": "In our tests on 6 cases in conducting compounds, twice the area moved the lowest segregation energy by 0.03 eV on average (3% of the mean size, and at most 0.05 eV), and the change in the work of separation by 0.02 eV on average (2% of the mean size, and at most 0.03 eV). Harder searches on other potentials found a form over 0.05 eV lower, in the bulk or at the boundary, in 1 of 20 random cases, and on the faces in 1 of 20. The wider cells were of NiAl, RuAl and TiN, the searches were in those, ZrN and TaN, and neither had a silicide or an antisite. Perfect IrAl is barely stable against vacancies, and in r²SCAN slightly unstable. ", "lab_check": "Too few measurements could be compared to pass or fail our segregation energies in conducting compounds. Against the only one, a loosely measured free energy in NiAl, r²SCAN bound the guest too strongly, by 438% of the measured size.", "clean_boundary": {"method": "r²SCAN", "crystal": "CsCl type", "sigma": 5, "disorientation_deg": 36.87, "energy_J_m2": 1.369, "excess_volume_A": 0.5, "work_of_separation_J_m2": 3.67, "roomiest_hole_radius_A": 2.25, "roomiest_hole_radius_in_the_bulk_A": 1.67, "repeat_in_coincidence_cells": 1, "found_by": "A search of 1,011 trials on interatomic potentials, ranked by the learned PET-MAD, varied the grains' slide, the boundary's number of atoms and its repeat, at the crystal's composition. r²SCAN relaxed the lowest candidates, and this is the lowest of those that ended soundly, or the simplest that ties with it."}, "in_the_perfect_crystal": [{"form": "in place of Al", "r²SCAN": {"site_without_the_guest": {"neighbours": "8 Ir at a mean 2.59 Å and 6 Al at a mean 2.99 Å", "Voronoi_volume_A3": 13.4}, "guest_to_neighbours_A": {"Ir": [2.65, 2.65, 2.65, 2.65, 2.65, 2.65, 2.65, 2.65], "Al": [3.03, 3.03, 3.03, 3.03, 3.03, 3.03]}, "guest_Voronoi_volume_A3": 14.2, "largest_move_of_the_host_A": 0.06, "guest_Bader_charge_e": 1.09}}], "at_the_boundary": [{"form": "in place of Al, on the plane (the roomiest site)", "such_places_per_nm2": 3.53, "r²SCAN": {"site_without_the_guest": {"neighbours": "8 Ir at a mean 2.72 Å and 6 Al at a mean 3.11 Å", "Voronoi_volume_A3": 15.9}, "guest_to_neighbours_A": {"Ir": [2.76, 2.76, 2.76, 2.77, 2.79, 2.79, 2.79, 2.79], "Al": [3.05, 3.06, 3.11, 3.11, 3.29, 3.29]}, "guest_Voronoi_volume_A3": 16.8, "largest_move_of_the_host_A": 0.08, "guest_Bader_charge_e": 0.89, "segregation_energy_eV": -2.02}}, {"form": "in place of Al, 2.0 Å from the plane", "such_places_per_nm2": 7.06, "r²SCAN": {"site_without_the_guest": {"neighbours": "8 Ir at a mean 2.65 Å and 5 Al at a mean 3.02 Å", "Voronoi_volume_A3": 14.6}, "guest_to_neighbours_A": {"Ir": [2.6, 2.6, 2.74, 2.74, 2.75, 2.75, 2.87, 2.87], "Al": [2.9, 3.03, 3.04, 3.15, 3.35]}, "guest_Voronoi_volume_A3": 16.0, "largest_move_of_the_host_A": 0.19, "segregation_energy_eV": -1.52}}, {"form": "in place of Al, 1.3 Å from the plane", "such_places_per_nm2": 7.06, "r²SCAN": {"site_without_the_guest": {"neighbours": "6 Ir at a mean 2.57 Å and 6 Al at a mean 2.92 Å", "Voronoi_volume_A3": 14.5}, "guest_to_neighbours_A": {"Al": [2.57, 2.89, 3.03, 3.03, 3.08, 3.2], "Ir": [2.67, 2.67, 2.68, 2.68, 2.8, 2.81]}, "guest_Voronoi_volume_A3": 16.3, "largest_move_of_the_host_A": 0.33, "guest_Bader_charge_e": 0.45, "segregation_energy_eV": -1.48}}, {"form": "in place of Al, 3.1 Å from the plane (the tightest site)", "such_places_per_nm2": 7.06, "r²SCAN": {"site_without_the_guest": {"neighbours": "8 Ir at a mean 2.58 Å and 6 Al at a mean 3.03 Å", "Voronoi_volume_A3": 13.4}, "guest_to_neighbours_A": {"Ir": [2.57, 2.57, 2.65, 2.65, 2.69, 2.69, 2.69, 2.69], "Al": [2.98, 3.03, 3.03, 3.07, 3.09, 3.27]}, "guest_Voronoi_volume_A3": 14.3, "largest_move_of_the_host_A": 0.1, "guest_Bader_charge_e": 1.09, "segregation_energy_eV": -0.72}}], "lowest_form": {"segregation_energy_eV": {"r²SCAN": -2.02, "PBEsol": -1.88, "RPBE": -1.82}, "agreement": "The methods agree on the sign. In r²SCAN, PBEsol and RPBE the boundary binds the guest. They span 0.20 eV, or 10% of the largest."}, "cohesion": {"method": "The cell is parted at the weakest cut that was found for the clean boundary (others may be as weak) by 13 Å of vacuum, with a dipole correction, and relaxed. The change in the work of separation is the guest's energy on the faces less that in its lowest form at the boundary (Rice and Wang's measure), so a positive one strengthens it and a negative one embrittles it. This is ideal brittle parting, with no plasticity, and it matters only as far as the guest gathers there. r²SCAN relaxed 3 of the potential's forms on the faces.", "lab_check": "Too few measurements could be compared to pass or fail our changes to cohesion in conducting compounds. r²SCAN had the right sign for 0 of 2 guests that mechanical tests find to strengthen NiAl's boundaries, or for 2 of 2 with the guest left where the cut finds it. No other compound was checked.", "with_the_guest_in_its_lowest_form_on_or_just_under_either_face": {"form": "in place of Al, 0.4 Å beyond the outermost plane of a face that ends in Al", "r²SCAN": {"site_without_the_guest": {"neighbours": "4 Ir at a mean 2.50 Å and 3 Al at a mean 2.90 Å"}, "guest_off_that_site_A": 0.41, "guest_to_neighbours_A": {"Ir": [2.75, 2.75, 2.75, 2.75], "Al": [3.05, 3.05, 3.11]}, "largest_move_of_the_host_A": 0.04, "guest_Bader_charge_e": 0.42, "change_in_work_function_eV": 0.0, "segregation_energy_eV": -3.26}, "change_in_work_of_separation_eV_per_guest": {"r²SCAN": -1.23, "PBEsol": -1.16, "RPBE": -1.27}, "at_this_coverage": {"r²SCAN": {"J_m2": -0.23, "percent_of_the_clean_work": -6.3}}, "agreement": "The methods agree on the sign. In r²SCAN, PBEsol and RPBE it lowers the work of separation of the boundary. They span 0.11 eV, or 9% of the largest."}, "with_the_guest_left_where_that_cut_finds_it": "the same form"}, "structure": {"about": "The lowest form at the boundary, relaxed in r²SCAN, in Å, from the guest outwards. The boundary is normal to z.", "cell": [[8.981, 0.0, 0.0], [0.0, 9.467, 0.0], [0.0, 0.0, 25.613]], "atoms": "Sn 0.00 0.00 0.00; Ir 1.51 0.88 -2.14; Ir -1.51 0.88 -2.14; Ir 1.51 0.89 2.14; Ir -1.51 0.89 2.14; Ir 1.52 -1.93 1.32; Ir -1.52 -1.93 1.32; Ir 1.52 -1.94 -1.32; Ir -1.52 -1.94 -1.32; Al -3.05 -0.10 0.00; Al 3.05 -0.10 0.00; Al 0.00 2.81 -1.32; Al 0.00 2.82 1.32; Al 0.00 -1.06 3.11; Al 0.00 -1.06 -3.11; Al 2.99 2.78 -1.31; Al -2.99 2.78 -1.31; Al 2.99 2.78 1.31; Al -2.99 2.79 1.31; Al 0.00 -3.85 1.96; Al 0.00 -3.85 -1.97; Al 0.00 1.78 -4.02; Al 0.00 1.78 4.02; Al 3.00 -1.04 3.10; Al 3.00 -1.05 -3.10; Al -3.00 -1.04 3.10; Al -3.00 -1.05 -3.10; Ir -1.50 4.51 0.00; Ir 1.50 4.51 0.00; Ir 4.49 0.87 -2.09; Ir 4.49 0.88 2.09; Ir 4.49 -1.93 1.31; Ir 4.49 -1.93 -1.31; Ir 1.50 3.74 -3.11; Ir -1.50 3.74 -3.11; Ir 1.50 3.74 3.11; Ir -1.50 3.74 3.11; Ir 1.50 -0.11 5.01; Ir -1.50 -0.11 5.01; Ir 1.50 -0.11 -5.01; Ir -1.50 -0.11 -5.01; Ir 1.50 -2.96 4.07; Ir -1.50 -2.96 4.07; Ir 1.50 -2.96 -4.07; Ir -1.50 -2.96 -4.07; Al 3.00 -3.86 1.96; Al -3.00 -3.86 1.96; Al 3.00 -3.86 -1.97; Al -3.00 -3.86 -1.97; Al 3.00 1.77 -4.02; Al 3.00 1.78 4.02; Al -3.00 1.77 -4.02; Al -3.00 1.78 4.02; Al 0.00 -2.03 5.93; Al 0.00 -2.03 -5.93; Ir -4.49 4.52 0.00; Ir 4.49 3.73 -3.10; Ir 4.49 3.74 3.10; Ir 1.50 2.72 5.92; Ir 1.50 2.72 -5.92; Ir -1.50 2.72 5.92; Ir -1.50 2.72 -5.92; Ir 4.49 -0.11 5.01; Ir 4.49 -0.11 -5.01; Ir 4.49 -2.96 4.06; Ir 4.49 -2.96 -4.07; Al 0.00 4.64 -5.00; Al 0.00 4.64 5.00; Al 2.99 -2.03 5.93; Al -2.99 -2.03 5.93; Al 2.99 -2.03 -5.93; Al -2.99 -2.03 -5.93; Al 0.00 0.82 6.90; Al 0.00 0.82 -6.90; Al 3.00 4.64 -5.00; Al -3.00 4.64 -5.00; Al 2.99 4.64 5.00; Al -3.00 4.64 5.00; Al 2.99 0.82 6.90; Al -2.99 0.82 6.90; Al 2.99 0.82 -6.90; Al -2.99 0.82 -6.90; Ir 4.49 2.72 5.92; Ir 4.49 2.72 -5.92; Ir 1.49 -1.09 7.82; Ir -1.50 -1.09 7.82; Ir 1.50 -1.09 -7.82; Ir -1.50 -1.09 -7.82; Ir 1.50 -3.92 6.91; Ir -1.50 -3.92 6.91; Ir 1.50 -3.93 -6.92; Ir -1.50 -3.93 -6.92; Al 0.00 3.62 7.83; Al 0.00 3.62 -7.83; Ir 1.50 1.76 8.76; Ir -1.50 1.76 8.76; Ir 1.50 1.76 -8.77; Ir -1.50 1.75 -8.77; Ir 4.49 -1.09 7.82; Ir 4.49 -1.09 -7.82; Ir 4.49 -3.92 6.92; Al 2.99 3.62 7.83; Ir 4.49 -3.93 -6.92; Al -2.99 3.62 7.83; Al 2.99 3.62 -7.83; Al -2.99 3.62 -7.83; Al 0.00 -2.97 8.82; Al 0.00 -2.97 -8.82; Al 0.00 -0.16 9.73; Al 0.00 -0.16 -9.73; Al 2.99 -2.97 8.82; Al -2.99 -2.97 8.82; Al 2.99 -2.97 -8.82; Al -2.99 -2.97 -8.82; Ir 4.49 1.76 8.76; Ir 4.49 1.75 -8.76; Al 2.99 -0.16 9.72; Al -2.99 -0.16 9.73; Al 2.99 -0.16 -9.73; Al -2.99 -0.16 -9.73; Ir 1.50 4.52 9.73; Ir -1.50 4.52 9.73; Ir 1.50 4.53 -9.73; Ir -1.50 4.53 -9.73; Ir 1.50 -2.07 10.72; Ir -1.50 -2.07 10.72; Ir 1.50 -2.07 -10.72; Ir -1.50 -2.07 -10.72; Al 0.00 2.64 10.85; Al 0.00 2.64 -10.85; Al 2.99 2.64 10.85; Al -3.00 2.64 10.85; Al 2.99 2.64 -10.85; Al -3.00 2.64 -10.85; Ir 4.49 4.52 9.73; Ir 4.49 4.53 -9.73; Ir 1.50 0.71 11.52; Ir -1.50 0.71 11.52; Ir 1.50 0.71 -11.52; Ir -1.50 0.71 -11.52; Ir 4.49 -2.07 10.72; Ir -4.49 -2.07 -10.72; Al 0.00 -3.98 11.51; Al 0.00 -3.98 -11.51; Ir 4.49 0.71 11.52; Ir 4.49 0.71 -11.52; Al 2.99 -3.98 11.51; Al -3.00 -3.98 11.51; Al 2.99 -3.98 -11.51; Al -3.00 -3.98 -11.51; Al 0.00 -1.15 12.81; Al 2.99 -1.15 12.81; Al -3.00 -1.15 12.81; Ir 1.50 3.75 12.81; Ir -1.50 3.75 12.81; Ir 4.49 3.75 12.81"}, "run_times": ["relaxations with the learned potential PET-MAD, which propose the guest's sites, 3 runs (128 to 156 atoms): 55 to 89 s each on 16 vCPUs (AMD EPYC, Intel Xeon).", "r²SCAN relaxation, 8 runs (128 to 156 atoms): 139 to 756 s each on 8 vCPUs (AMD EPYC, AMD EPYC 9755, Intel Xeon).", "r²SCAN single point, with a search for lower electronic states, in the DFT code, 3 runs (128 to 156 atoms): 34 to 68 s each on one H200.", "r²SCAN single point, with a search for lower electronic states, in the DFT code (128 atoms): 299 s on 16 vCPUs (Intel Xeon).", "PBEsol stresses of the perfect crystal, for its lattice, in the DFT code (2 atoms): 8 s on 16 vCPUs (AMD EPYC).", "PBEsol single point, with a search for lower electronic states, in the DFT code, 2 runs (128 to 156 atoms): 90 to 258 s each on 16 vCPUs (AMD EPYC, AMD EPYC 9755).", "PBEsol single point, with a search for lower electronic states, in the DFT code (128 atoms): 16 s on one H200.", "RPBE stresses of the perfect crystal, for its lattice, in the DFT code (2 atoms): 8 s on 16 vCPUs (AMD EPYC).", "RPBE single point, with a search for lower electronic states, in the DFT code, 2 runs (128 to 156 atoms): 109 to 288 s each on 16 vCPUs (AMD EPYC, AMD EPYC 9755).", "RPBE single point, with a search for lower electronic states, in the DFT code, 2 runs (128 to 156 atoms): 29 s each on one H200.", "r²SCAN single point, with a search for lower electronic states, in the DFT code, 6 runs (156 atoms): 41 to 82 s each on one H100.", "PBEsol single point, with a search for lower electronic states, in the DFT code, 3 runs (156 atoms): 19 to 31 s each on one H100.", "RPBE single point, with a search for lower electronic states, in the DFT code, 2 runs (156 atoms): 21 to 26 s each on one H100.", "r²SCAN relaxation (156 atoms): 204 s on 16 vCPUs (AMD EPYC).", "r²SCAN relaxation, 5 runs (156 atoms): 14 to 19 s each on one H100."]}